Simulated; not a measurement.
{"formula": "Cs4RuO5", "space_group": "C2", "property": "altermagnetism and spin splitting", "method": {"name": "r²SCAN", "program": "dft", "known_error": "Its classing of a given order agreed with a second analysis for all 137 antiferromagnets in our tests, so it is as sure as the calculated order and structure."}, "notes": ["The remaining notes are on the crystal's structure and ground state.", "r²SCAN can choose the wrong magnetic order, or give one to a crystal that really has none."], "caution": "The crystal's structure or ground state is in some doubt; see the notes after the results.", "structure": {"cell": {"a": 11.807, "b": 6.276, "c": 8.13, "beta": 128.82}, "sites": [["Cs", "4c", 0.1167, 0, 0.8318], ["Cs", "4c", 0.1939, 0.5409, 0.5923], ["Ru", "2a", 0, 0.5038, 0], ["O", "2a", 0, 0.2175, 0], ["O", "4c", 0.0702, 0.5021, 0.8361], ["O", "4c", 0.1624, 0.6446, 0.2121]], "relaxed_in": "r²SCAN", "starting_structure": "a calculated one from the Alexandria database"}, "values": {"is_altermagnet": false, "largest_spin_moment_within_a_sphere_μB": 0.87}, "ground_state": {"method": "r²SCAN", "program": "dft", "energy_above_hull_meV_per_atom": 0, "magnetic_order": "antiferromagnetic"}, "notes_on_the_results": {"notes": ["In the calculated order, spins are opposed in all of the Ru–Ru pairs at 6.28 Å and in half at 6.69 Å. The real crystal's pattern can be another.", "It isn't an altermagnet, since a translation takes one spin's atoms to the other's, which makes the two spins' bands the same at every k-point. None of the orders that were searched is one.", "The remaining notes are on the crystal's structure and ground state.", "The crystal's relaxation began in space group I4 with 10 atoms in the primitive cell, and didn't keep that symmetry.", "Learned potentials relaxed some other structures of this formula and put them higher, and DFT didn't calculate them, so one may still be lower.", "Without a U, the gap in r²SCAN of a compound with moments on an open d shell can be several times too narrow.", "The ground state leaves out spin–orbit coupling, which is strong on Ru, and can change or remove the moments, and with them the order and any gap."]}}